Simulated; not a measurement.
{"formula": "Sc4CoNi3", "space_group": "P4/mmm", "property": "orbital make-up of the electronic states", "method": {"name": "r²SCAN, with Löwdin's projections of the states", "program": "our DFT code", "known_error": "In our tests on 61 crystals, our DFT code and VASP agreed within 0.05 eV on a centre and 1 point on a share nine times in ten, but another choice of orbitals often changes a share by 10 to 60% of itself, and typically moves a centre by 0.1 eV, or by 0.3 for an early metal's d and 0.7 for a metal's p."}, "notes": ["Our DFT code projects the states on free atoms' orbitals, made orthogonal by Löwdin's method, and our own script averages over energy, so counts and shares are approximate.", "A shell's centre is the mean energy of the middle 80% of its filled states, over all its element's atoms, and its marks are the means around their 10% and 90% points. Its count includes its share of the bonds, so a formally empty shell has one too.", "Energies are from the Fermi level, and states are counted down to −12 eV, or −17 for Sc 3d. A shell may have gaps between its marks, so its centre is a mean and needn't be a level. Weight in a distant band can pull a mark far out, and the centre too.", "Densities of states are of both spins, and are converged to about 5%, except beside narrow peaks and in dips. Those at the Fermi level are averaged over about 0.1 eV, so beside a steep edge they take in its tail.", "The rest of the states lies in shells that aren't named, such as most elements' outer s, or in no orbital, as between the atoms. Most metals' empty p shells aren't projected on, so their neighbours' counts and shares take in part of that weight.", "The d shell of Sc is wide enough to take in part of the neighbours' states, so its weight in the filled states and at the Fermi level can be too high.", "The remaining notes are on the crystal's structure and ground state.", "r²SCAN puts the magnetic metals Cr, Fe and Co too low in energy beside many of their compounds, so one that has been made can seem unstable, most of all where that element is among its competing phases.", "r²SCAN can give a metal moments that are too large, or that the real one lacks, and can choose the wrong order."], "structure": {"cell": {"a": 3.158, "c": 12.511}, "sites": [["Sc", "2g", 0, 0, 0.1238], ["Sc", "2g", 0, 0, 0.3752], ["Co", "1c", 0.5, 0.5, 0], ["Ni", "1d", 0.5, 0.5, 0.5], ["Ni", "2h", 0.5, 0.5, 0.2529]], "relaxed_in": "r²SCAN", "starting_structure": "a calculated one from the Alexandria database"}, "values": {"filled_shells": {"Sc 3d": {"electrons_per_atom": 2.0, "centre_eV": -2.12, "lower_mark_eV": -3.7, "upper_mark_eV": -0.5}, "Co 3d": {"electrons_per_atom": 7.9, "centre_eV": -1.97, "lower_mark_eV": -3.1, "upper_mark_eV": -1.0}, "Ni 3d": {"electrons_per_atom": 8.9, "centre_eV": -2.14, "lower_mark_eV": -2.9, "upper_mark_eV": -1.3}}, "states_at_the_fermi_level_per_eV_per_atom": 0.5, "mean_states_per_eV_per_atom_in_ranges_from_the_fermi_level": {"−1.5 to 0 eV": 0.8, "−0.3 to 0 eV": 0.49, "0 to 0.3 eV": 0.62, "0 to 1.5 eV": 0.91}, "shares_at_the_fermi_level_percent": {"Sc 3d": 41, "Ni 3d": 27, "Co 3d": 5, "the rest": 27}, "states_at_the_fermi_level_per_eV_per_atom_of_its_element": {"Sc 3d": 0.41, "Co 3d": 0.21, "Ni 3d": 0.36}}, "ground_state": {"method": "r²SCAN", "program": "our DFT code", "energy_above_hull_meV_per_atom": 4, "magnetic_order": "antiferromagnetic"}, "notes_on_the_results": {"notes": ["Within 1.5 eV of the Fermi level the density of states, per eV and atom and averaged over about 0.1 eV, is highest (1.64) at +1.30 eV. Within 1.5 eV of the Fermi level it is lowest (0.48) at −0.70 eV."]}, "run_times": {"this_property": ["Our DFT code, r²SCAN single point with density of states, 2 runs (16 atoms, 1,323-point k-mesh for the density of states, spin-polarised): 58 s (363 k-points) and 90 s (867 k-points) on 16 vCPUs (AMD EPYC)."]}}